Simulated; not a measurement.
{"material": "P6₃/mmc CrSb(10-10) on Im-3m Mo(100)", "family": "joints between two conductors", "design": {"substrate": "Mo", "film": "CrSb", "fit": 1}, "method": "One abrupt interface between two stoichiometric slabs in vacuum, at 0 K, with the film strained to the substrate. Indices are on the axes of each space group's standard setting. Each crystal was relaxed beforehand in r²SCAN+rVV10 in VASP. The learned potential PET-MAD ranked its faces and endings, and with D3 chose the arrangement, and but for magnetic metals and some other magnets set the film's thinning and inner displacements and each slab's far face, which DFT holds as they are. r²SCAN+rVV10 in our DFT code (PAW, 480 eV, dipole correction) relaxed up to 6 Å on each side of the interface, and the same atoms of each slab alone, for up to three pairs of endings. The values are those of the pair with the highest work of separation less the cost of its two cuts, which is the potential's less what the bare slabs gain in DFT.", "check_against_measurements": {"summary": "The works were compared with published values for 30 pairs. The 6 pairs of solid elements, whose values rest on estimated surface energies, were 0.27 J/m² off (root mean square), but the 24 of a metal on a carbide, nitride or boride, mostly measured as liquid drops and then raised by 28% (the median by which the solid metals' calculated surface energies exceed their liquids' measured surface tensions), were 1.3 J/m² too high on average, and their differences hardly beat predicting none (1.15 against 1.26 J/m²). The work functions of 41 faces, nearly all of elements, were 0.31 eV off, and 0.11 eV too low on average. Works between other compounds, and the distance, are unchecked. About a fifth of the library was added after this comparison: most of its magnets, ordered alloys and semimetals, every crystal of over 24 atoms, and those with Pr, Nd or a noble gas.", "properties": {"work of separation": {"bar": "missed, with an error in a change of 1.18 J/m², against a bar of 0.45 and 1.44 for predicting no change", "least_change_taken_as_resolved": "1.45 J/m²"}, "contact potential": {"bar": "missed, with an error in a change of 0.41 eV, against a bar of 0.30 and 0.82 for predicting no change", "least_change_taken_as_resolved": "0.45 eV"}}}, "warnings": ["r²SCAN often makes a magnetic metal's moments too large, as it may CrSb's.", "Nothing tests how far the two crystals would react in time, or whether this interface could be grown. Other faces, endings or oxygen contents can give very different values."], "caution": "Some of these results are doubtful; see the notes after them.", "substrate": {"formula": "Mo", "space_group": "Im-3m", "lattice_lengths_A": [3.149, 3.149, 3.149], "face": "(100)", "cells_in_the_ending": 1, "outer_planes_before_relaxing": "Mo, Mo at 1.6 Å", "bare_work_function_eV": 3.93}, "film": {"formula": "CrSb", "space_group": "P6_3/mmc", "lattice_lengths_A": [4.161, 4.161, 5.501], "face": "(10-10)", "cells_in_the_ending": 1, "outer_planes_before_relaxing": "Sb, Cr₂ at 1.2 Å, Sb at 2.4 Å", "on_the_relaxed_bare_face": "each element's outermost atom lies at a depth of 0.0 Å for Sb and 1.1 Å for Cr", "space_group_note": "The group is that without the spins. The cell was relaxed in a magnetic order of lower symmetry.", "note": "The lattice lengths are the unstrained crystal's, and the bare levels the strained film's.", "bare_work_function_eV": 4.94}, "fit": "3 cells of CrSb(10-10) on 7 of Mo(100), with [1-213] along [02-1], in 69.4 Å² and 104 atoms; the film is strained by +4.7% and −3.5% in the plane and −0.7% along its normal", "values": {"work_of_separation_J_per_m2": 3.36, "shortest_distance_across_A": 2.65, "contact_potential_eV": 1.01}, "standard_errors": {}, "definitions": {"work_of_separation_J_per_m2": "The energy to part the interface into two relaxed slabs, with the film still strained.", "shortest_distance_across_A": "The shortest distance between an atom of the substrate and one of the film.", "contact_potential_eV": "The film's work function less the substrate's, on the bare faces that join."}, "search": ["the learned potential PET-MAD, with D3's dispersion, relaxed 32 placings, and has a work of separation of 3.78 J/m² for this one", "CrSb ends, before relaxing and in one cell of its face, in Sb, Cr₂ at 1.2 Å, Sb at 2.4 Å", "the potential has no spin, and was given V in place of Cr", "in the search, magnetic CrSb kept its bulk's structure throughout"], "other_endings": [], "bonding": "shortest distance across 2.65 Å (Sb–Mo, the film's atom first); contacts within 1.17 times their covalent radii and 0.7 Å of both atoms' shortest: Sb–Mo 30.3 per nm² at 2.65–3.17 Å, Cr–Mo 23.1 per nm² at 2.80–3.35 Å", "magnetism": ["bulk CrSb is antiferromagnetic, with 3.4 µB on Cr, which came lowest from 6 collinear starts in VASP's r²SCAN before it was relaxed, by 107 meV for each magnetic atom; longer and non-collinear orders weren't tried, and the real crystal's may differ", "in our DFT code's spheres, which differ from VASP's, its magnetic atoms nearest the interface have 3.0 to 3.5 µB on Cr, against 3.3 µB on Cr at the bare face; inside the slab they have 3.2 µB on Cr", "CrSb's cells are counted as magnetic ones, and its slab's moments needn't cancel", "with spins started as in the bulk, the joined cell has 0.4 µB, and its parts 0.0"], "moments_of_the_structures_atoms_bohr_magnetons": [0.06, -0.02, 0.02, -0.01, -0.0, -0.0, -0.01, 0.02, 0.04, -0.02, 0.01, -0.01, 0.01, -0.02, 0.02, -0.07, 0.06, -0.02, 0.02, -0.01, 0.01, -0.01, -0.03, -0.0, 0.06, -0.02, 0.02, -0.01, 0.01, 0.01, -0.01, 0.07, 0.05, -0.02, 0.01, -0.01, 0.0, -0.0, 0.01, -0.03, 0.05, -0.02, 0.01, -0.01, 0.01, -0.01, 0.04, 0.03, 0.06, -0.02, 0.02, -0.01, 0.01, -0.0, 0.0, -0.04, -0.0, 3.37, -3.38, 0.0, -0.0, 3.17, -3.17, -0.0, -0.0, 3.18, -3.22, -0.01, -0.0, 2.96, -3.36, -0.0, -0.0, 3.38, -3.37, -0.0, 0.0, 3.17, -3.17, 0.0, -0.0, 3.22, -3.18, -0.0, 0.0, 3.48, -3.48, 0.03, 0.0, 3.38, -3.38, -0.0, -0.0, 3.17, -3.17, -0.0, 0.0, 3.07, -3.08, 0.01, -0.0, 3.35, -2.95, -0.03], "structure": {"cell_A": [[3.149, 6.298, 0.0], [-9.446, 3.149, 0.0], [0.0, 0.0, 38.4]], "symbols": "Mo Mo Mo Mo Mo Mo Mo Mo Mo Mo Mo Mo Mo Mo Mo Mo Mo Mo Mo Mo Mo Mo Mo Mo Mo Mo Mo Mo Mo Mo Mo Mo Mo Mo Mo Mo Mo Mo Mo Mo Mo Mo Mo Mo Mo Mo Mo Mo Mo Mo Mo Mo Mo Mo Mo Mo Sb Cr Cr Sb Sb Cr Cr Sb Sb Cr Cr Sb Sb Cr Cr Sb Sb Cr Cr Sb Sb Cr Cr Sb Sb Cr Cr Sb Sb Cr Cr Sb Sb Cr Cr Sb Sb Cr Cr Sb Sb Cr Cr Sb Sb Cr Cr Sb", "substrate_atoms": 56, "positions_from_the_learned_potential_A": [[-4.71, 4.73, 6.59], [-6.29, 3.15, 7.94], [-4.72, 4.72, 9.6], [-6.3, 3.15, 11.13], [-4.73, 4.72, 12.75], [-6.28, 3.16, 14.23], [-4.81, 4.83, 16.0], [-3.92, 2.86, 17.42], [-4.71, 7.88, 6.59], [-6.29, 6.3, 7.94], [-4.72, 7.87, 9.6], [-6.3, 6.3, 11.13], [-4.73, 7.88, 12.7], [-6.27, 6.33, 14.27], [-4.64, 7.84, 15.82], [-6.12, 6.55, 17.57], [-1.56, 4.73, 6.59], [-3.15, 3.15, 7.94], [-1.57, 4.72, 9.6], [-3.15, 3.15, 11.13], [-1.58, 4.71, 12.75], [-3.18, 3.12, 14.33], [-1.71, 4.59, 15.9], [-1.64, 2.09, 18.42], [-4.71, 1.58, 6.59], [-3.15, 6.3, 7.94], [-4.72, 1.58, 9.6], [-3.15, 6.3, 11.13], [-1.56, 7.87, 12.67], [-3.17, 6.24, 14.26], [-1.75, 7.77, 15.68], [-3.32, 7.32, 18.14], [-7.86, 4.73, 6.59], [-9.44, 3.15, 7.94], [-7.87, 4.72, 9.6], [0.0, 0.0, 11.13], [-7.87, 4.74, 12.7], [-9.42, 3.18, 14.27], [-7.69, 4.85, 15.77], [-8.75, 3.32, 17.31], [1.58, 4.73, 6.59], [0.0, 3.15, 7.94], [1.58, 4.72, 9.6], [-0.0, 3.15, 11.13], [1.57, 4.74, 12.75], [-0.0, 3.17, 14.32], [1.68, 4.87, 15.87], [0.34, 3.31, 17.41], [-1.56, 1.58, 6.59], [0.0, 6.3, 7.94], [-1.57, 1.58, 9.6], [-0.0, 6.3, 11.13], [-1.58, 1.58, 12.77], [-0.02, 6.27, 14.28], [-1.59, 1.55, 15.89], [-0.44, 6.3, 17.36], [-3.91, 1.58, 31.81], [-2.6, 6.04, 30.62], [-6.27, 2.36, 30.62], [-8.63, 3.15, 29.43], [-2.86, 7.35, 28.23], [-4.7, 5.51, 27.04], [-5.22, 8.14, 27.04], [-6.53, 3.68, 25.85], [-3.91, 1.58, 24.65], [-2.6, 6.04, 23.46], [-6.27, 2.36, 23.46], [-8.63, 3.15, 22.27], [-2.86, 7.35, 21.07], [-0.5, 6.56, 19.88], [-4.17, 2.89, 19.88], [-6.53, 3.68, 18.69], [-4.96, 6.82, 31.81], [-6.8, 4.99, 30.62], [2.13, 4.46, 30.62], [-0.24, 5.25, 29.43], [-7.06, 6.3, 28.23], [0.55, 1.31, 27.04], [0.03, 3.94, 27.04], [1.86, 5.77, 25.85], [-4.96, 6.82, 24.65], [-6.8, 4.99, 23.46], [2.13, 4.46, 23.46], [-0.24, 5.25, 22.27], [-7.06, 6.3, 21.07], [-4.7, 5.51, 19.88], [-5.22, 8.14, 19.88], [1.86, 5.77, 18.69], [0.29, 2.63, 31.81], [-1.55, 0.79, 30.62], [-2.07, 3.41, 30.62], [-4.43, 4.2, 29.43], [-1.81, 2.1, 28.23], [-0.5, 6.56, 27.04], [-4.17, 2.89, 27.04], [-2.33, 4.73, 25.85], [0.29, 2.63, 24.65], [-1.55, 0.79, 23.46], [-2.07, 3.41, 23.46], [-4.43, 4.2, 22.27], [-1.81, 2.1, 21.07], [0.55, 1.31, 19.88], [0.03, 3.94, 19.88], [-2.33, 4.73, 18.69]], "relaxed_positions_A": [[-4.71, 4.73, 6.59], [-6.29, 3.15, 7.94], [-4.72, 4.72, 9.6], [-6.3, 3.15, 11.13], [-4.73, 4.73, 12.74], [-6.3, 3.15, 14.26], [-4.73, 4.74, 15.88], [-3.2, 3.12, 17.29], [-4.71, 7.88, 6.59], [-6.29, 6.3, 7.94], [-4.72, 7.87, 9.6], [-6.3, 6.3, 11.13], [-4.72, 7.86, 12.74], [-6.28, 6.3, 14.26], [-4.72, 7.85, 15.88], [-6.27, 6.23, 17.35], [-1.56, 4.73, 6.59], [-3.15, 3.15, 7.94], [-1.57, 4.72, 9.6], [-3.15, 3.15, 11.13], [-1.58, 4.73, 12.75], [-3.14, 3.16, 14.25], [-1.58, 4.72, 15.9], [-1.58, 1.58, 18.79], [-4.71, 1.58, 6.59], [-3.15, 6.3, 7.94], [-4.72, 1.58, 9.6], [-3.15, 6.3, 11.13], [-1.56, 7.88, 12.74], [-3.16, 6.3, 14.26], [-1.61, 7.87, 15.86], [-3.17, 6.38, 17.36], [-7.86, 4.73, 6.59], [-9.44, 3.15, 7.94], [-7.87, 4.72, 9.6], [0.0, 0.0, 11.13], [-7.88, 4.72, 12.73], [-9.45, 3.14, 14.25], [-7.84, 4.73, 15.85], [-9.39, 3.18, 17.29], [1.58, 4.73, 6.59], [0.0, 3.15, 7.94], [1.58, 4.72, 9.6], [0.0, 3.15, 11.13], [1.58, 4.72, 12.75], [0.01, 3.15, 14.26], [1.58, 4.73, 15.9], [0.06, 3.12, 17.37], [-1.56, 1.58, 6.59], [0.0, 6.3, 7.94], [-1.57, 1.58, 9.6], [0.0, 6.3, 11.13], [-1.57, 1.57, 12.73], [-0.01, 6.3, 14.26], [-1.58, 1.57, 15.8], [-0.05, 6.33, 17.38], [-3.67, 1.03, 31.99], [-2.36, 5.49, 30.8], [-6.03, 1.82, 30.8], [-8.39, 2.61, 29.61], [-2.62, 6.8, 28.41], [-4.46, 4.97, 27.22], [-4.98, 7.59, 27.22], [-6.29, 3.13, 26.03], [-3.67, 1.03, 24.84], [-2.43, 5.49, 23.59], [-6.06, 1.82, 23.61], [-8.36, 2.68, 22.26], [-2.76, 6.81, 21.18], [-0.19, 6.15, 20.37], [-4.3, 2.13, 19.67], [-6.32, 3.15, 17.87], [-4.72, 6.28, 31.99], [-6.56, 4.44, 30.8], [2.37, 3.92, 30.8], [0.0, 4.71, 29.61], [-6.82, 5.76, 28.41], [0.79, 0.77, 27.22], [0.27, 3.39, 27.22], [2.1, 5.23, 26.03], [-4.72, 6.28, 24.84], [-6.52, 4.44, 23.6], [2.44, 3.92, 23.59], [0.0, 4.71, 22.65], [-6.68, 5.75, 21.18], [-4.55, 4.93, 19.58], [-4.9, 7.64, 19.6], [1.78, 4.87, 19.01], [0.53, 2.08, 31.99], [-1.31, 0.24, 30.8], [-1.83, 2.87, 30.8], [-4.19, 3.66, 29.61], [-1.57, 1.56, 28.41], [-0.26, 6.02, 27.22], [-3.93, 2.34, 27.22], [-2.09, 4.18, 26.03], [0.53, 2.08, 24.84], [-1.26, 0.22, 23.69], [-1.88, 2.89, 23.69], [-4.22, 3.57, 22.24], [-1.55, 1.56, 21.44], [1.1, 0.97, 19.72], [0.21, 3.29, 20.36], [-1.77, 4.57, 19.01]], "largest_force_eV_per_A": 0.046}, "notes_on_the_results": {"warnings": ["The joined cell has rearranged, moving an atom of Mo in Mo by 3.1 Å, and another search could end elsewhere."]}, "run_times": ["structure search with the learned potential PET-MAD and D3 (104 atoms): 200 s on 16 vCPUs (AMD EPYC).", "r²SCAN+rVV10 relaxation of a slab in our DFT code (104 atoms): 3,761 s on 16 vCPUs (Intel Xeon).", "r²SCAN+rVV10 relaxation of a slab in our DFT code, 3 runs (48 to 104 atoms): 82 to 1,652 s each on 16 vCPUs (Intel Xeon).", "r²SCAN+rVV10 single point of a slab in our DFT code (104 atoms): 1,324 s on 60 vCPUs (AMD EPYC).", "r²SCAN+rVV10 single point of a slab in our DFT code, 2 runs (48 to 56 atoms): 107 to 119 s each on 16 vCPUs (Intel Xeon)."]}